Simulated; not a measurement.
{"fragment": "AlH(CH3)2", "formula": "AlC2H7", "covered_by": "acac*, 4 in the cell, or 2.5 a nm²", "abbreviations": {"acac": "acetylacetonate, C5H7O2"}, "face": "RuAl(100)", "about": "Part of a network of reactions for the thermal atomic layer deposition of RuAl on itself. The slab was cut from the crystal at rev-vdW-DF2's lattice (a = 2.993 Å), and is 8.8 Å thick, with its lowest 57% of atoms held and Al outermost. In rev-vdW-DF2 it had the lowest surface energy of 8 endings of 5 low-index faces that aren't polar, each in its smallest cell, at chemical potentials midway between those of the film's equilibria with its two neighbouring solids. In rev-vdW-DF2's tests of this slab with Cl, CO and an adatom, a finer k-mesh than the energies' moved an energy of adsorption by up to 0.02 eV (0.9%), a wider cell (where the site was the same) by 0.02 eV (0.9%), and more held layers by 0.02 eV (1.2%), where the percentages are of those energies' mean size.", "method": "Plane-wave PAW DFT in our DFT code. rev-vdW-DF2 made the structures and vibrations, from starts that learned potentials proposed, and r²SCAN+rVV10, optB88-vdW and RPBE are single points on those structures. optB88-vdW is close kin to rev-vdW-DF2, so their agreement shows little. RPBE has no dispersion, so it binds large fragments too weakly, to the slab and to each other. A star marks what is adsorbed. Energies are electronic, with no zero-point energy unless they say so. PET-MAD ran with D3 dispersion. The slab is Al72Ru54, with its lowest 72 atoms held, in a cell of 1.61 nm² by 30 Å, with a dipole correction. Its k-mesh is 2×2 shifted for structures and 3×3 for energies, which are extrapolated from a Gaussian smearing of 0.2 eV. Each energy had a search for lower electronic states. rev-vdW-DF2's also tested for a magnet, and the other methods have spin only where it found one. In a bond or a structure the slab's atoms are marked (s) and the layer's (l), and z is from the slab's highest atom under the layer alone. Atoms count as bonded within 1.22 times the sum of their covalent radii plus 0.1 Å, and hollows of different stacking aren't told apart. Wavenumbers are with the slab held still, so by the reduced mass the stretch of a bond to one of its atoms is too low, by up to about half where that atom is much the lighter. The layer is held still too, so the stretch of a heavy atom's bond to one of its light atoms can be several times too low. The layer's copies are spectators, and whatever the equation names is added to them. Every structure has that same count, which stay whole on the slab but are arranged anew, and its energy is taken against the layer alone, as its own search arranged it, which needn't be the lowest way. What is added can squeeze the spectators into the rest of a small cell, which can cost more than on a wide face at this coverage. Only a metal atom that is added, bare or in a complex, may bond to spectators, and not if one of its ligands is their like. Any other bond to one counts as another species, and so as another step. Whether such a layer would form, or last at a process's temperature, isn't tested here.", "the_layer_alone_in_rev-vdW-DF2": {"copies_by_their_bonds": {"O to 1 Al (×2)": 3, "C to 1 Al; O to 1 Al (×2)": 1}}, "known_errors": ["Against 9 binding energies of H, O and small molecules on Ru, Rh and Ir, derived from measurements, the mean absolute error was 0.33 eV (29% of the mean size) in rev-vdW-DF2, 0.49 (43%) in r²SCAN+rVV10, 0.33 (29%) in optB88-vdW and 0.29 (25%) in RPBE. In rev-vdW-DF2, all of them were too strong. RPBE's error is mostly that of NH₃ and two alkanes, which it binds too weakly or not at all. In rev-vdW-DF2, 7 differences between them of over 0.2 eV (0.61 on average) were 25% off, and 100% had the right sign. So rev-vdW-DF2 missed our pass mark (0.2 eV and 25%, with differences under 50% off and 85% right in sign). Trends between faces are barely tested. No measured case had a halogen, a precursor or a large ligand, or was on Mo or a compound.", "In all 26 whole reactions that were checked against tabulated enthalpies (of metal halides, carbonyls and RuO₄), all four methods put the way from the gaseous precursor to the film too far uphill, by a mean 1.6 to 1.9 eV a molecule (47% to 57% of the mean size). Their spread doesn't show this error, and how it's shared among the steps is unknown.", "That check is of clean faces. Among spectators only two values were checked, water's binding among O on Ru and CO's barrier to burning among O on Rh (with 0.44 of a layer, against the measured 0.5), and the mean absolute error was 0.18 eV (20% of the mean size) in rev-vdW-DF2, 0.33 (37%) in r²SCAN+rVV10, 0.18 (21%) in optB88-vdW and 0.27 (30%) in RPBE. These are too few for a pass.", "A lower arrangement may exist. A fragment that is no step's reactant has seldom had such a start.", "Of 161 random states and tops on covered faces, a search twice as long from another seed found one lower by over 0.1 eV for 29 (18%), by 1.12 eV at most, and only a higher one for 25. It found one for 1 of the 2 that had none.", "In 14 random cases with no spin in the narrower cells, VASP's r²SCAN+rVV10 gave the saddles' heights over their two ends within 0.008 eV of this program's on average (1.0% of their mean size), and 0.04 eV at worst."], "search": "The learned potential PET-MAD relaxed 56 starts, and then 32 changes to the lowest. The starts brought the free molecule down onto the layer or into a hole in it, or took its poses from the clean face, so a lower form may lie behind a barrier. Another learned potential relaxed the lowest again. DFT relaxed 5 of the proposed structures.", "reaction": "AlH(CH3)2(g) → AlH(CH3)2*", "its_energy_eV": {"covered": {"rev-vdW-DF2": -1.52, "r²SCAN+rVV10": -1.96, "optB88-vdW": -1.61, "RPBE": -0.48, "range": "1.48 eV, 106% of their mean size (0.44 eV without RPBE)", "signs": "agree"}, "clean": {"rev-vdW-DF2": -1.99, "r²SCAN+rVV10": -2.23, "optB88-vdW": -1.97, "RPBE": -1.28}}, "rise_from_the_clean_face_eV": {"rev-vdW-DF2": 0.47, "r²SCAN+rVV10": 0.28, "optB88-vdW": 0.37, "RPBE": 0.8, "range": "0.52 eV, 108% of their mean size (0.19 eV without RPBE)", "signs": "agree"}, "entrance": "PET-MAD pressed the molecule through the layer onto the slab and lifted it off in several ways, and DFT relaxed only the highest point of the lowest one or two, with the height of its centre held and springs that keep its bonds from stretching far, which can raise it. A point whose layer then moved by over 0.8 Å is passed over, so the easiest way in may be lower. It lay 5.5 Å from the slab, and at -0.19 eV against the free molecule in rev-vdW-DF2. So no clear barrier over the gas was seen, but the potential may hide one further in. The layer moved by up to 0.7 Å in that relaxation, so a point further in may lie higher.", "in_rev-vdW-DF2": {"bonded": "Al to 4 Al and 1 Ru; C to 1 Al; H to 1 Al", "bonded_on_the_clean_face": "Al to 4 Al and 1 Ru; C to 1 Al; H to 1 Al", "bonds_to_the_slab_Å": {"Al1–Al(s)": [2.6, 2.6, 2.97, 2.97], "Al1–Ru(s)": [2.63], "C2–Al(s)": [2.33], "H10–Al(s)": [1.78]}, "own_bonds_Å": {"Al1–C2": 2.13, "Al1–C6": 2.0, "Al1–H10": 1.75}, "bader_charge_e": -0.36, "bader_charges_e": {"Al1": 2.08, "C2": -0.84, "C6": -0.7}, "work_function_eV": {"the_layer_alone": 2.97, "with_it": 2.69}, "wavenumbers_cm-1": "109 121 143 174 190 201 213 245 280 431 521 585 594 635 655 708 1168 1181 1232 1295 1383 1390 1397 1399 2896 2904 2958 2964 2971 3010", "to_the_nearest_spectators_Å": ["H4–H(l) 2.20", "H5–H(l) 2.32", "H9–C(l) 2.79"], "structure_Å": "Al1 0.00 0.00 1.49; C2 0.08 -1.99 2.23; H3 -0.63 -2.83 2.16; H4 -0.11 -1.58 3.25; H5 1.10 -2.40 2.25; C6 -0.88 1.14 2.87; H7 -1.98 1.02 2.87; H8 -0.52 0.89 3.89; H9 -0.70 2.22 2.71; H10 1.73 0.22 1.68; Ru(s) -0.19 0.18 -1.13; Al(s) -0.21 2.42 -0.21; Al(s) 2.08 0.23 -0.07; Al(s) -2.43 0.21 -0.21; Al(s) -0.19 -2.07 -0.08; H(l) -2.26 -1.18 3.52; H(l) 2.39 -2.12 4.15; C(l) 0.17 4.77 3.41"}, "notes": ["Some of the clean face's values are from a cell of another width."], "run_times": ["a search for a fragment's layers with the learned potential PET-MAD (266 atoms): 10,473 s on 16 vCPUs (AMD EPYC).", "anneals by molecular dynamics, and relaxations with a learned potential, and not DFT (182 atoms): 135 s on one shared H100.", "relaxations with a learned potential, and not DFT, 2 runs (182 to 192 atoms): 2 to 4 s each on one shared H100.", "rev-vdW-DF2 relaxation of a slab in our DFT code, 9 runs (182 to 192 atoms): 378 to 1,521 s each on 16 vCPUs (AMD EPYC, Intel Xeon).", "rev-vdW-DF2 single point on a slab in our DFT code, with a search for lower electronic states, 4 runs (182 to 192 atoms): 80 to 1,670 s each on 16 vCPUs (AMD EPYC, Intel Xeon).", "a search for a fragment's poses with the learned potential PET-MAD (136 atoms): 1,390 s on 16 vCPUs (Intel Xeon).", "a search for a fragment's poses among spectators with the learned potential PET-MAD (192 atoms): 2,422 s on 16 vCPUs (AMD EPYC).", "r²SCAN+rVV10 single point on a slab in our DFT code, with a search for lower electronic states, 4 runs (182 to 192 atoms): 325 to 636 s each on 16 vCPUs (AMD EPYC, Intel Xeon).", "optB88-vdW single point on a slab in our DFT code, with a search for lower electronic states, 4 runs (182 to 192 atoms): 96 to 221 s each on 16 vCPUs (AMD EPYC, Intel Xeon).", "RPBE single point on a slab in our DFT code, with a search for lower electronic states, 4 runs (182 to 192 atoms): 75 to 211 s each on 16 vCPUs (AMD EPYC, Intel Xeon).", "rev-vdW-DF2 force constants of an adsorbate by finite differences in our DFT code, 2 runs (192 atoms): 1,236 to 1,354 s each on 16 vCPUs (Intel Xeon).", "rev-vdW-DF2 relaxation with a molecule's height held in our DFT code, with the learned potential PET-MAD choosing the steps, 2 runs (192 atoms): 222 to 596 s each on 16 vCPUs (AMD EPYC, Intel Xeon).", "a run of our DFT code that needed more memory, 2 runs (182 to 192 atoms): 315 to 533 s each on 16 vCPUs (AMD EPYC).", "rev-vdW-DF2 single point on a slab in our DFT code, with a search for lower electronic states, 2 runs (182 to 192 atoms): 286 to 399 s each on 32 vCPUs (AMD EPYC)."]}